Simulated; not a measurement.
{"formula": "Ca3InAs3", "space_group": "Pnma", "property": "spin–orbit splittings at the band edges", "method": {"name": "r²SCAN with spin–orbit coupling", "program": "dft", "known_error": "In our tests on 11 semiconductors with no atom heavier than tellurium, r²SCAN's split-off energies were typically 5% under the measured ones (in Carrier and Wei, arXiv:cond-mat/0403409), while its gaps are usually too narrow, and its spin splittings have had only one test against measurement (Sakano et al., arXiv:1205.3005)."}, "notes": ["The bands, and so the gap, were made self-consistent with spin–orbit coupling, with no atom moved.", "The crystal has an inversion, which with time reversal keeps every level twofold, so no band's spins are split."], "caution": "Some of these results are doubtful; see the notes after them.", "structure": {"cell": {"a": 12.276, "b": 4.255, "c": 13.707}, "sites": [["Ca", "4c", 0.0619, 0.25, 0.1053], ["Ca", "4c", 0.2694, 0.25, 0.2871], ["Ca", "4c", 0.3448, 0.25, 0.0037], ["In", "4c", 0.0548, 0.25, 0.6999], ["As", "4c", 0.0506, 0.25, 0.3666], ["As", "4c", 0.108, 0.25, 0.8897], ["As", "4c", 0.2581, 0.25, 0.6261]], "relaxed_in": "r²SCAN+rVV10", "starting_structure": "a calculated one from the Alexandria database"}, "values": {"r²SCAN_gap_without_the_coupling_eV": 1.11, "r²SCAN_gap_with_the_coupling_eV": 1.02, "valence_top_at": "Γ", "conduction_bottom_at": "Γ", "valence_spin_splitting_meV": 0, "valence_spin_splitting_coefficient_α_eV_Å": 0, "conduction_spin_splitting_meV": 0, "conduction_spin_splitting_coefficient_α_eV_Å": 0}, "ground_state": {"method": "r²SCAN+rVV10", "program": "dft", "energy_above_hull_meV_per_atom": 0, "magnetic_order": "none"}, "notes_on_the_results": {"notes": ["Without the coupling, the valence edge at Γ has three levels within 364 meV. With it, the second pair of levels there lies 132 meV lower than the first, and the third 490 meV lower. The closest fit to one threefold level has a split-off energy of 249 meV. That doesn't count as a value, since levels so far apart may be unrelated, and fit by chance.", "Without the coupling, the conduction edge at Γ has three levels within 73 meV. With it, the second pair of levels there lies 39 meV higher than the first, and the third 75 meV higher. The closest fit to one threefold level has a split-off energy of 15 meV. That doesn't count as a value, since unrelated levels can fit so small an energy by chance.", "The remaining notes are on the crystal's structure and ground state.", "At its size, the gap in r²SCAN+rVV10 is typically 20 to 40% too narrow, by our tests, and can be under half the real one."]}, "run_times": {"this_property": ["r²SCAN single point (28 atoms, 12 k-points): 27 s on 4 vCPUs (AMD EPYC).", "r²SCAN single point (28 atoms, 81 k-points): 29 s on 16 vCPUs (Intel Xeon).", "r²SCAN single point with band energies (28 atoms, 12 k-points, bands at 45 k-points): 32 s on 16 vCPUs (AMD EPYC).", "r²SCAN single point with band energies (28 atoms, 12 k-points, bands at 4 k-points): 30 s on 4 vCPUs (AMD EPYC).", "r²SCAN+SOC single point with band energies (28 atoms, 12 k-points, with a search for the band edges over many further k-points): 53 s on 16 vCPUs (AMD EPYC).", "Together these used 34 vCPU-minutes."]}}